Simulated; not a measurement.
{"material": "amorphous Sr₀.₆Ti₀.₄O₁.₀₂N₀.₂₅ on 4H-SiC", "family": "amorphous insulators on GaN and silicon carbide", "design": {"channel": "4H-SiC", "host": "Sr", "guest": "Ti", "share": 0.4, "nitrogen": 0.2}, "what": "band alignment of amorphous Sr₀.₆Ti₀.₄O₁.₀₂N₀.₂₅ on 4H-SiC(0001)", "method": "The line-up is the mean of 10 stacks in r²SCAN, and the insulator's edges are the median of 6 vibrating cells in dielectric-dependent PBE0. All were quenched with the learned potential PET-MAD. The channel's edges are HSE06's, with spin–orbit coupling. The code is our DFT code, but for the channel's lattice and spin–orbit shift and the permittivity, which are VASP's. The interfaces are abrupt, with no interlayer. A stack has a gap if r²SCAN gives it over 0.3 eV at its one k-point. The others are averaged in, and the barriers are unsound if they are the majority. The optical permittivity is from r²SCAN in VASP.", "check_against_measurements": {"summary": "Barriers for holes were compared with 18 photoemission values from three groups, mostly of simple oxides on GaN. A change of insulator within one group's values was 0.63 eV off, against 1.03 eV for predicting no change, but among the metal oxides alone it was hardly better than predicting no change. Barriers for electrons failed the same check (1.6 eV off, no better than no change), and oxynitrides, the interface's own dipole and the other properties are unchecked.", "properties": {"barrier for holes": {"bar": "missed, with an error in a change of 0.63 eV, where 0.5 was allowed and predicting no change gives 1.03", "least_change_taken_as_resolved": "0.65 eV"}}, "failed": {"barrier for electrons": "an error in a change of 1.63 eV, against a bar of 0.50 and 1.60 for predicting no change"}}, "known_limit": "Against 12 measured cases on GaN and SiC, ten of this method's conduction edges were within about 0.8 eV, as often high as low. MgO's was about 3 eV too low, and that of an oxide of Al and Ti 1.5 eV too high. So a change in the barrier for electrons between insulators was no better than predicting none.", "caveats": ["By our own rule, a cell is partly crystallised if its cations' strongest Bragg peak is over half a perfect crystal's. Glassy ones have 0.15 to 0.4 of it, and some lie between.", "The hybrid's gaps of these glasses can miss those of real films by about 2 eV either way. Silica's is 9.9 eV against a measured 8.9 (Afanas'ev and Stesmans, 2000), and MgO's barriers on GaN are 2.3 eV for holes and 0.1 for electrons, against a measured 1.2 and 2.8 (Supardan and colleagues, 2019)."], "percent_of_stacks_with_a_gap": 90.0, "channel_gap_ev": 3.137, "values": {"electron_barrier_ev": 0.234, "hole_barrier_ev": 1.355, "insulator_gap_ev": 4.726, "density_g_cm3": 3.939, "optical_permittivity": 3.736}, "standard_errors_of_sampling": {"electron_barrier_ev": 0.203, "hole_barrier_ev": 0.22, "insulator_gap_ev": 0.156, "density_g_cm3": 0.03, "optical_permittivity": 0.058}, "partly_crystallised_but_counted_with_the_rest": {"stacks": "0 of 10", "cells_of_the_glass": "0 of 6"}, "definitions": "The barrier for holes is the channel's valence edge less the insulator's, and that for electrons is the insulator's conduction edge less the channel's. By our own rule, the glass's valence edge passes over one filled level for every 20 anions, which in oxides usually puts it 0.2 to 0.7 eV under the highest, and with nitrogen can put it further. Its conduction edge passes over up to as many empty levels that are spread over fewer than ten atoms.", "run_times": ["r²SCAN and HSE06 on the channel's crystal in our DFT code (8 atoms): 8 s on 16 vCPUs (Intel Xeon).", "melt, quench and vibrations of the glass with PET-MAD, 6 runs (102 atoms): 1,226 to 2,129 s each on 4 vCPUs (AMD EPYC, Intel Xeon).", "r²SCAN relaxation of the glass in our DFT code, 6 runs (102 atoms): 245 to 1,221 s each on 16 vCPUs (Intel Xeon).", "levels of the glass in our DFT code, once with HSE06 and twice with dielectric-dependent PBE0, 6 runs (102 atoms): 461 to 1,799 s each on 16 vCPUs (Intel Xeon).", "melt and quench of the insulator on the channel with PET-MAD, 10 runs (281 atoms): 796 to 1,442 s each on 16 vCPUs (AMD EPYC, Intel Xeon).", "r²SCAN relaxation of the stack in our DFT code, 10 runs (377 atoms): 291 to 972 s each on 16 vCPUs (Intel Xeon)."]}